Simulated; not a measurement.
{"formula": "PrNi12B6", "space_group": "Cmc2_1", "property": "orbital make-up of the electronic states", "method": {"name": "r²SCAN, with Löwdin's projections of the states", "program": "our DFT code", "known_error": "In our tests on 61 crystals, our DFT code and VASP agreed within 0.05 eV on a centre and 1 point on a share nine times in ten, but another choice of orbitals often changes a share by 10 to 60% of itself, and typically moves a centre by 0.1 eV, or by 0.3 for an early metal's d and 0.7 for a metal's p."}, "notes": ["Our DFT code projects the states on free atoms' orbitals, made orthogonal by Löwdin's method, and our own script averages over energy, so counts and shares are approximate.", "A shell's centre is the mean energy of the middle 80% of its filled states, over all its element's atoms, and its marks are the means around their 10% and 90% points. Its count includes its share of the bonds, so a formally empty shell has one too.", "Energies are from the Fermi level, and states are counted down to −12 eV, or −17 for Pr 5d and B 2p. A shell may have gaps between its marks, so its centre is a mean and needn't be a level. Weight in a distant band can pull a mark far out, and the centre too.", "Densities of states are of both spins, and are converged to about 5%, except beside narrow peaks and in dips. Those at the Fermi level are averaged over about 0.1 eV, so beside a steep edge they take in its tail.", "The rest of the states lies in shells that aren't named, such as most elements' outer s, or in no orbital, as between the atoms. Most metals' empty p shells aren't projected on, so their neighbours' counts and shares take in part of that weight.", "The d shell of Pr is wide enough to take in part of the neighbours' states, so its weight in the filled states and at the Fermi level can be too high.", "The remaining notes are on the crystal's structure and ground state.", "Pr is calculated as trivalent, with its 4f electrons held in the core, so their moment and levels are left out. Its PAW file is pslibrary's, regenerated with an added f projector that was set by agreement with VASP."], "values": {"filled_shells": {"Pr 5d": {"electrons_per_atom": 2.1, "centre_eV": -3.05, "lower_mark_eV": -7.5, "upper_mark_eV": -0.6}, "Ni 3d": {"electrons_per_atom": 8.8, "centre_eV": -2.41, "lower_mark_eV": -4.7, "upper_mark_eV": -0.8}, "B 2p": {"electrons_per_atom": 2.7, "centre_eV": -4.54, "lower_mark_eV": -6.9, "upper_mark_eV": -1.8}}, "states_at_the_fermi_level_per_eV_per_atom": 0.45, "mean_states_per_eV_per_atom_in_ranges_from_the_fermi_level": {"−1.5 to 0 eV": 1.09, "−0.3 to 0 eV": 0.48, "0 to 0.3 eV": 0.43, "0 to 1.5 eV": 0.37}, "shares_at_the_fermi_level_percent": {"Ni 3d": 67, "B 2p": 18, "Pr 5d": 6, "the rest": 9}, "states_at_the_fermi_level_per_eV_per_atom_of_its_element": {"Pr 5d": 0.48, "Ni 3d": 0.48, "B 2p": 0.25}}, "structure": {"cell": {"a": 9.519, "b": 7.34, "c": 10.978}, "sites": [["Pr", "4a", 0, 0.1672, -0.0007], ["Ni", "4a", 0, 0.224, 0.3984], ["Ni", "4a", 0, 0.4294, 0.583], ["Ni", "8b", 0.1325, 0.3427, 0.2242], ["Ni", "8b", 0.1328, 0.3276, 0.7632], ["Ni", "8b", 0.1333, 0.0136, 0.2425], ["Ni", "8b", 0.1819, 0.1879, 0.5615], ["Ni", "8b", 0.1904, 0.4656, 0.4314], ["B", "4a", 0, 0.1637, 0.6658], ["B", "4a", 0, 0.487, 0.3378], ["B", "8b", 0.2058, 0.1918, 0.3771], ["B", "8b", 0.2136, 0.4625, 0.6125]], "relaxed_in": "r²SCAN", "starting_structure": "a calculated one from the Materials Project"}, "ground_state": {"method": "r²SCAN", "program": "our DFT code", "energy_above_hull_meV_per_atom": 0, "magnetic_order_without_4f_moments": "none"}, "notes_on_the_results": {"notes": ["Within 1.5 eV of the Fermi level the density of states, per eV and atom and averaged over about 0.1 eV, is highest (1.97) at the lower end of that range. Within 1.5 eV of the Fermi level it is lowest (0.24) at +1.30 eV."]}, "run_times": {"this_property": ["Our DFT code, r²SCAN single point with density of states (38 atoms, 144 k-points, 864-point k-mesh for the density of states): 5.7 min on 16 vCPUs (AMD EPYC)."]}}